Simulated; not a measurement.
{"formula": "GaSn2Bi", "space_group": "P4/mmm", "property": "band gap", "method": {"name": "HSE06, without phonons or spin–orbit coupling, but for the values that name the coupling", "program": "dft", "known_error": "In our tests HSE06 closed several narrow gaps, of up to 0.3 eV, and an optical one of 0.75 eV. A zero can also be false where the real crystal has a lower symmetry."}, "caution": "The crystal's structure or ground state is in some doubt; see the notes after the results.", "structure": {"cell": {"a": 4.634, "c": 4.897}, "sites": [["Ga", "1a", 0, 0, 0], ["Sn", "2e", 0, 0.5, 0.5], ["Bi", "1c", 0.5, 0.5, 0]], "relaxed_in": "r²SCAN+rVV10", "starting_structure": "a calculated one from the Alexandria database"}, "values": {"band_gap_eV": 0.0, "band_gap_with_spin_orbit_eV": 0.0}, "ground_state": {"method": "r²SCAN+rVV10", "program": "dft", "energy_above_hull_meV_per_atom": 208, "band_gap_eV": 0.0, "band_gap_with_spin_orbit_eV": 0.0, "magnetic_order": "none"}, "notes_on_the_results": {"notes": ["When HSE06 is made self-consistent with spin–orbit coupling, there is still no gap.", "The remaining notes are on the crystal's structure and ground state.", "The crystal's relaxation moved far from the starting structure."]}, "run_times": {"this_property": ["HSE06 single point with band energies (4 atoms, 128 k-points, bands at 5 k-points): 13 s on 16 vCPUs (AMD EPYC).", "r²SCAN+SOC single point with band energies (4 atoms, 250 k-points, with a search for the band edges over many further k-points): 9 s on 16 vCPUs (AMD EPYC).", "HSE06+SOC single point with band energies (4 atoms, 128 k-points, bands at 1 k-point): 33 s on 16 vCPUs (AMD EPYC).", "r²SCAN single point, 2 runs (4 atoms): 6 s (5×5×5 k-mesh) and 15 s (2,016 k-points) on 4 vCPUs (AMD EPYC).", "r²SCAN single point with band energies (4 atoms, 400 k-points, bands at 207 k-points): 12 s on 4 vCPUs (AMD EPYC).", "Together these used 17 vCPU-minutes."]}}